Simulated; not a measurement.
{"formula": "Sr(PF6)2", "space_group": "P-4m2", "property": "second-order optical susceptibility", "method": {"name": "r²SCAN perturbation theory to third order, for the electrons at low frequency with the ions held, on the structure from r²SCAN+rVV10", "program": "The DFT code, with our own scripts for the figures over directions", "known_error": "In our tests on 17 crystals with gaps over 1.5 eV in r²SCAN, a main entry was typically 15% from the one measured with infrared light and at worst 3 times it, in NaNO₂, and small entries were far rougher."}, "notes": ["The response has local fields but no excitons, and keeps r²SCAN's own gap, which is about 8.8 eV on its k-mesh, though a mesh can miss the band edges.", "d is half of χ⁽²⁾, in Voigt's notation with x, y and z along a, b and c. Symmetry, and Kleinman's at low frequency, gives the entries that aren't listed, and all change sign in the inverted crystal.", "A powder's d is Kurtz and Perry's root mean square over orientations, which ignores phase matching. The largest d is a size, without its sign.", "Miller's ratio is the powder's d over the cube of the mean linear susceptibility.", "A direction in square brackets is a lattice vector's.", "The remaining notes are on the crystal's structure and ground state.", "The gap of a halide in r²SCAN+rVV10 is typically 25 to 35% too narrow, by our tests."], "caution": "Some of these results are doubtful; see the notes after them.", "values": {"powder_d_pm_per_V": 0.23, "largest_d_with_pump_and_harmonic_polarised_alike_pm_per_V": 0.32, "light_polarised_for_that_d": "along [201]", "d_pm_per_V": {"d31": -0.28}, "refractive_indices_for_light_polarised": {"across c": 1.353, "along c": 1.351}, "miller_ratio_pm_per_V": 0.411}, "structure": {"cell": {"a": 5.287, "c": 7.304}, "sites": [["Sr", "1a", 0, 0, 0], ["P", "2g", 0, 0.5, 0.2646], ["F", "2g", 0, 0.5, 0.0315], ["F", "2g", 0, 0.5, 0.4773], ["F", "8l", 0.2143, 0.2824, 0.2514]], "relaxed_in": "r²SCAN+rVV10", "starting_structure": "a calculated one, made by putting other elements into a structure from the Materials Project or the Crystallography Open Database and relaxing it with the learned potential PET-OMat"}, "ground_state": {"method": "r²SCAN+rVV10", "program": "dft", "energy_above_hull_meV_per_atom": 3, "magnetic_order": "none"}, "notes_on_the_results": {"notes": ["A polar vibration, at 20 cm⁻¹, is too near zero to tell whether the crystal would distort."]}, "run_times": {"this_property": ["r²SCAN DFPT Raman tensors and χ⁽²⁾ with their ground state (15 atoms, 3×3×3 k-mesh, 48-point k-mesh for the density and further k-points of its own for the field's response): 18 s on 16 vCPUs (AMD EPYC)."]}}